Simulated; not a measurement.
{"formula": "SrSe2O5", "space_group": "P-1", "property": "relaxed structure and formation energy", "method": {"name": "r²SCAN", "program": "dft", "known_error": "On oxides and halides in our tests, it missed measured formation enthalpies by 0.07 eV per atom and volumes by 1% on average. Its competing phases and elements may have used one too. Put on one zero, their energies agreed within 0.13 meV per atom in nine of ten, but about one magnetic run in fifty ended in another state."}, "notes": ["A learned potential took the relaxation's first steps, and DFT finished it. No distortion of lower symmetry was looked for, except any that an order of spins or orbitals brings, so the crystal may be unstable against one.", "The hull is built from a list of measured and predicted phases of these elements, in the same method. Most of those were relaxed by a learned potential and then loosely by DFT, which in a few left the potential's cell as it was.", "A label such as Sr1 counts that element's sites, in the structure's order.", "The formation energy is relative to fcc Sr (ferromagnetic in r²SCAN, unlike the real metal; the moments lower that metal by about 8 meV per Sr atom), trigonal Se and O₂ molecules.", "Our list of phases has no other structure of this formula, so none was compared.", "The gap in r²SCAN is typically 20 to 30% too narrow, by our tests."], "values": {"formation_energy_eV_per_atom": -1.583, "energy_above_hull_meV_per_atom": 0, "cohesive_energy_eV_per_atom": 4.21, "band_gap_eV": 3.77, "gap_is_direct": false, "least_direct_gap_eV": 3.79, "density_g_per_cm3": 4.21, "volume_Å3_per_atom": 16.05, "magnetic_order": "none", "dimensions_of_bonding": 3, "is_polar": false, "nearest_neighbours_Å": {"Se–O": 1.65, "Sr–O": 2.51}, "neighbours": {"Sr1": "8 O at 2.51 to 2.70 Å", "Sr2": "9 O at 2.51 to 2.75 Å [1 more O at 3.50 Å]", "Se1, Se3 and Se4": "3 O at 1.65 to 1.86 Å", "Se2": "3 O (1 at 1.66, 1 at 1.68 and 1 at 1.90 Å, the nearest two 104° apart)", "O1, O2, O4 and O10": "1 Se at 1.66 to 1.69 Å and 2 Sr at 2.51 to 2.70 Å", "O3": "2 Se at 1.84 and 1.86 Å (123° apart)", "O5 and O6": "1 Se at 1.65 Å and 1 Sr at 2.51 to 2.59 Å", "O7 and O9": "1 Se at 1.68 Å and 3 Sr at 2.59 to 2.75 Å", "O8": "2 Se at 1.83 and 1.90 Å (120° apart) and 1 Sr at 2.70 Å"}, "shortest_distances_of_other_pairs_Å": {"Sr–Sr": 3.7}, "lowest_mixture_of_other_formulas": [{"formula": "Sr2(Se2O5)(SeO3)", "space_group": "P-1", "share_of_atoms": 0.812, "formation_energy_eV_per_atom": -1.76, "structure_is_by_analogy": true}, {"formula": "SeO2", "space_group": "P4_2/mbc", "share_of_atoms": 0.188, "formation_energy_eV_per_atom": -0.705, "structure_is_from": "the Materials Project"}], "energy_above_that_mixture_meV_per_atom": -20}, "structure": {"cell": {"a": 6.932, "b": 6.993, "c": 10.909, "alpha": 85.22, "beta": 81.45, "gamma": 79.67}, "sites": [["Sr", "2i", 0.1838, 0.1081, 0.2567], ["Sr", "2i", 0.3058, 0.142, 0.6079], ["Se", "2i", 0.0826, 0.6645, 0.1211], ["Se", "2i", 0.1987, 0.6607, 0.4589], ["Se", "2i", 0.3743, 0.2306, 0.9331], ["Se", "2i", 0.3822, 0.6654, 0.714], ["O", "2i", 0.0321, 0.2754, 0.4726], ["O", "2i", 0.038, 0.7887, 0.2513], ["O", "2i", 0.1629, 0.402, 0.877], ["O", "2i", 0.1852, 0.8385, 0.7339], ["O", "2i", 0.1973, 0.4472, 0.1645], ["O", "2i", 0.2598, 0.0683, 0.0199], ["O", "2i", 0.2928, 0.8673, 0.4459], ["O", "2i", 0.3163, 0.528, 0.5956], ["O", "2i", 0.4495, 0.212, 0.3691], ["O", "2i", 0.4696, 0.1297, 0.7991]], "relaxed_in": "r²SCAN", "before_relaxation": {"source": "a calculated one from the Materials Project", "space_group": "P-1", "cell": {"a": 6.928, "b": 6.98, "c": 10.9, "alpha": 85.08, "beta": 81.38, "gamma": 79.63}, "sites": [["Sr", "2i", 0.1845, 0.1089, 0.2572], ["Sr", "2i", 0.3051, 0.1409, 0.6078], ["Se", "2i", 0.0844, 0.6662, 0.1197], ["Se", "2i", 0.1993, 0.6595, 0.4582], ["Se", "2i", 0.3735, 0.2309, 0.9334], ["Se", "2i", 0.382, 0.6621, 0.7144], ["O", "2i", 0.0325, 0.2769, 0.4725], ["O", "2i", 0.0397, 0.7891, 0.2512], ["O", "2i", 0.161, 0.402, 0.8774], ["O", "2i", 0.1842, 0.8363, 0.7349], ["O", "2i", 0.2019, 0.4478, 0.1625], ["O", "2i", 0.2589, 0.0668, 0.0205], ["O", "2i", 0.293, 0.8677, 0.4461], ["O", "2i", 0.3161, 0.5259, 0.5952], ["O", "2i", 0.4495, 0.2138, 0.3691], ["O", "2i", 0.4689, 0.1297, 0.7988]]}}, "notes_on_the_results": {"notes": ["Through its 8 O, Sr1 shares faces with 2 Sr, an edge with 1 Sr, and corners with 8 Se. Through its 9 O, Sr2 shares faces with 3 Sr, edges with 1 Sr and 1 Se, and corners with 8 Se. Through their 3 O, Se1 and Se3 each share corners with 3 Sr and 1 Se (Se–O–Se 123°). Through its 3 O, Se2 shares corners with 6 Sr and 1 Se (Se–O–Se 120°). Through its 3 O, Se4 shares an edge with 1 Sr, and corners with 4 Sr and 1 Se (Se–O–Se 120°).", "The relaxed crystal is itself among the listed phases, one from the Materials Project, and the Materials Project or the COD lists a sample in its space group.", "No moments survive from a start with parallel spins.", "The band gap is indirect, from the zone-boundary point k = (0, 0.5, 0.5) to a point near k = (0.03, 0.26, −0.36). At their nearest, the two edges' k-points lie 0.24 Å⁻¹ apart. The least direct gap lies at a point near k = (0.03, 0.39, −0.36). Here k is in the reciprocal axes of the conventional cell."]}, "run_times": {"relaxation_and_ground_state": ["The learned potential PET-MAD, first guess at the structure, which DFT may not use (32 atoms): 12 s on 4 vCPUs (AMD EPYC).", "r²SCAN single point, 2 runs (32 atoms): 15 s (24 k-points, spin-polarised) and 23 s (90 k-points) on 16 vCPUs (AMD EPYC).", "r²SCAN relaxation (32 atoms, 24 k-points, 7 steps): 20 s on 16 vCPUs (AMD EPYC).", "r²SCAN single point with band energies, 4 runs (32 atoms, 24 k-points): from 11 s (bands at 30 k-points) to 31 s (bands at 105 k-points) on 16 vCPUs (AMD EPYC), summing to 78 s.", "Together these used 37 vCPU-minutes."]}}